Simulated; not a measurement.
{"formula": "Sc2Nb4Zn3C3", "space_group": "C2/c", "property": "electric field gradients and quadrupole couplings", "method": {"name": "r²SCAN", "program": "dft", "known_error": "In our tests on 74 crystals, 83 quadrupole couplings of various elements lay typically 10% from the measured ones, and within 25% four times in five, though small ones can be far off."}, "notes": ["The gradients are for atoms at rest. Vzz is the tensor's principal value of largest size. A coupling is the size of eQVzz/h, for the isotope's tabulated quadrupole moment Q (Stone, IAEA, INDC(NDS)-0833, 2021). A site's number counts its element's sites in the structure's order."], "caution": "Some of these results are doubtful; see the notes after them.", "values": {"sites": {"Sc": {"Vzz_1e21_V_per_m2": 3.63, "asymmetry": 0.17, "isotope": "45Sc", "quadrupole_coupling_size_MHz": 19.3, "highest_NQR_line_MHz": 4.13}, "Nb1": {"Vzz_1e21_V_per_m2": 2.22, "asymmetry": 0.86, "Vzz_axis": "at 56° to its shortest bond (to C)", "isotope": "93Nb", "quadrupole_coupling_size_MHz": 17.2, "highest_NQR_line_MHz": 2.69}, "Nb2": {"Vzz_1e21_V_per_m2": 2.22, "asymmetry": 0.9, "Vzz_axis": "at 52° to its shortest bond (to C)", "isotope": "93Nb", "quadrupole_coupling_size_MHz": 17.2, "highest_NQR_line_MHz": 2.66}, "Zn1": {"Vzz_1e21_V_per_m2": -7.13, "asymmetry": 0.64, "isotope": "67Zn", "quadrupole_coupling_size_MHz": 21.0, "highest_NQR_line_MHz": 5.9}, "Zn2": {"Vzz_1e21_V_per_m2": -7.02, "asymmetry": 0.73, "isotope": "67Zn", "quadrupole_coupling_size_MHz": 20.7, "highest_NQR_line_MHz": 5.73}, "C1": {"Vzz_1e21_V_per_m2": 1.24, "asymmetry": 0.18}, "C2": {"Vzz_1e21_V_per_m2": -0.78, "asymmetry": 0.25}}}, "structure": {"cell": {"a": 9.523, "b": 5.501, "c": 14.227, "beta": 103.26}, "sites": [["Sc", "8f", 0.0441, 0.0801, 0.896], ["Nb", "8f", 0.1103, 0.4082, 0.0819], ["Nb", "8f", 0.2264, 0.4195, 0.4181], ["Zn", "4e", 0, 0.4363, 0.25], ["Zn", "8f", 0.2389, 0.1531, 0.2515], ["C", "4c", 0.25, 0.25, 0], ["C", "8f", 0.0845, 0.2534, 0.5]], "relaxed_in": "r²SCAN", "starting_structure": "a calculated one from the Open Quantum Materials Database"}, "ground_state": {"method": "r²SCAN", "program": "dft", "energy_above_hull_meV_per_atom": 28, "magnetic_order": "none"}, "notes_on_the_results": {"notes": ["By Löwdin's projections, Nb1's d orbitals hold 4.32 electrons, and dxy + dx²−y² − (dxz + dyz)/2 − dz² is 0.00, with z along the axis of Vzz; Nb2's d orbitals hold 4.32 electrons, and dxy + dx²−y² − (dxz + dyz)/2 − dz² is 0.00, with z along the axis of Vzz. These counts move charge from anions to cations, so they compare only between sites with like neighbours, and to about 0.03 electron. A positive imbalance makes Vzz more positive, but uneven p orbitals, which aren't counted, often outweigh it.", "At Sc, Zn1, Zn2, C1 and C2, a coarser mesh of k-points may change the gradient by up to a quarter, or by 0.04 × 10²¹ V/m² where it is small.", "Where the asymmetry is near 1, Vzz's sign and axis say little."]}, "run_times": {"this_property": ["r²SCAN single point with electric field gradients, 2 runs (24 atoms): 47 s (243 k-points) and 1.7 min (576 k-points) on 16 vCPUs (Intel Xeon).", "r²SCAN single point (24 atoms, 243 k-points): 83 s on 16 vCPUs (Intel Xeon).", "Together these used 61 vCPU-minutes."]}}